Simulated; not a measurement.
{"formula": "WTe2", "space_group": "P6_3/mmc", "property": "spin–orbit splittings at the band edges", "method": {"name": "r²SCAN with spin–orbit coupling", "program": "dft", "known_error": "In our tests on 11 semiconductors with no atom heavier than tellurium, r²SCAN's split-off energies were typically 5% under the measured ones (in Carrier and Wei, arXiv:cond-mat/0403409), while its gaps are usually too narrow, and its spin splittings have had only one test against measurement (Sakano et al., arXiv:1205.3005)."}, "notes": ["The bands, and so the gap, were made self-consistent with spin–orbit coupling, with no atom moved.", "The crystal has an inversion, which with time reversal keeps every level twofold, so no band's spins are split.", "Coordinates of k are in the reciprocal axes of the conventional cell.", "The remaining notes are on the crystal's structure and ground state.", "A real form can lie above another if it is made at high pressure or temperature. DFT can also misrank two forms, as r²SCAN puts rutile above anatase, and hcp Co above bcc.", "Without spin–orbit coupling, a narrow gap in r²SCAN+rVV10 of a compound of Sb, Te, Hg or Tl can be too wide as well as too narrow.", "With spin–orbit coupling a gap in r²SCAN+rVV10 is usually too narrow, so it needn't be nearer the real one than the gap without."], "caution": "The crystal's structure or ground state is in some doubt; see the notes after the results.", "values": {"r²SCAN_gap_without_the_coupling_eV": 0.98, "r²SCAN_gap_with_the_coupling_eV": 0.79, "valence_top_at": "K", "conduction_bottom_at": "near k = (0.2, 0.2, 0)", "valence_spin_splitting_meV": 0, "valence_spin_splitting_coefficient_α_eV_Å": 0, "conduction_spin_splitting_meV": 0, "conduction_spin_splitting_coefficient_α_eV_Å": 0}, "measured": ["Measured on WTe2 (1T'): band gap 0.06 eV (monolayer, film, epitaxial, approximate, spin-orbit gap, STS and ARPES).", "Measured on WTe2 (1T' monolayer, Pmn21): band gap 0.06 eV (monolayer, film, doped, ARPES)."], "structure": {"cell": {"a": 3.539, "c": 14.211}, "sites": [["W", "2c", "1/3", "2/3", 0.25], ["Te", "4f", "1/3", "2/3", 0.6234]], "relaxed_in": "r²SCAN+rVV10", "starting_structure": "a calculated one from the Materials Project"}, "ground_state": {"method": "r²SCAN+rVV10", "program": "dft", "energy_above_hull_meV_per_atom": 30, "magnetic_order": "none"}, "notes_on_the_results": {"notes": ["Without the coupling, neither edge is a threefold level that lies clear of the other bands, so no split-off energy is given.", "The remaining notes are on the crystal's structure and ground state.", "The crystal lies 30 meV per atom above another structure of this formula, one from the Materials Project in space group Pmn2_1."]}, "run_times": {"this_property": ["r²SCAN single point, 2 runs (6 atoms): 5 s (363 k-points) and 6 s (98 k-points) on 4 vCPUs.", "r²SCAN single point with band energies, 3 runs (6 atoms, 98 k-points): from 6 s (bands at 24 k-points) to 17 s (bands at 53 k-points) on 4 vCPUs (Intel Xeon), summing to 35 s.", "r²SCAN+SOC single point with band energies (6 atoms, 98 k-points, with a search for the band edges): 50 s on 16 vCPUs (AMD EPYC).", "Together these used 16 vCPU-minutes."]}}